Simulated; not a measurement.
{"formula": "Pt8Al21", "space_group": "I4_1/a", "property": "surface energy and work function", "of": {"face": "(1 0 1)", "termination": "Al, with PtAl3 at 0.46 Å, Pt at 0.61 Å, Al at 0.83 Å, PtAl at 0.99 Å and 4 Al at 1.30 Å beneath it as cut"}, "method": {"name": "r²SCAN on a slab", "program": "dft", "known_error": "In our r²SCAN tests, work functions were 0.2 eV too low on average and up to 0.7 (37 faces of 16 crystals), and five elements' mean surface energies within 21% of measurement; compounds' are untested."}, "notes": ["The surface stress is rough: in our test on one face of a metal, it went from 0.8 to 1.9 N/m with the mesh and the thickness.", "The cut breaks 29.4 Al–Al (2.65 to 3.23 Å) and 22.0 Pt–Al (2.56 to 3.10 Å) bonds per nm², for the two new faces together.", "The slab is bare and stoichiometric. A learned potential (PET-OMat) chose its cut and starting positions, from which r²SCAN relaxed it. A reconstruction may have been missed, and no other thickness was tried.", "The values leave out spin–orbit coupling."], "structure": {"origin_choice": 2, "cell": {"a": 12.962, "c": 10.687}, "sites": [["Pt", "16f", 0.093, 0.119, 0.9704], ["Pt", "16f", 0.0984, 0.4648, 0.6671], ["Al", "4a", 0, 0.25, 0.125], ["Al", "16f", 0.0095, 0.4682, 0.1458], ["Al", "16f", 0.0531, 0.1599, 0.7242], ["Al", "16f", 0.0683, 0.1579, 0.3536], ["Al", "16f", 0.0885, 0.498, 0.4271], ["Al", "16f", 0.2094, 0.0307, 0.1502]], "relaxed_in": "r²SCAN", "starting_structure": "a calculated one from the Materials Project", "slab": {"atoms": 116, "thickness_A": 16.5, "surface_cell": {"a": 10.61, "b": 10.61, "gamma": 104.7}}}, "values": {"surface_energy_J_per_m2": 1.5, "work_function_eV": 4.37, "tensile_surface_stress_averaged_over_directions_N_per_m": 2.1, "outer_atoms_move_out_from_slab_middle_A": {"Al": -0.35}}, "ground_state": {"method": "r²SCAN", "program": "dft", "energy_above_hull_meV_per_atom": 0, "magnetic_order": "none"}, "notes_on_the_results": {"notes": ["Another cut of this face gives 1.45 J/m²."]}, "run_times": {"this_property": ["The learned potential PET-OMat, first guess at the structure, which DFT may not use (58 atoms): 22 s on 4 vCPUs (Intel Xeon).", "The learned potential PET-OMat, screening and relaxations of candidate slabs, 8 runs: from 7 s (at most 112 atoms) to 8.7 min (at most 200 atoms, 12 faces) on 16 vCPUs, summing to 15 min.", "r²SCAN relaxation in a fixed cell, 6 runs (116 atoms, cell with vacuum): from 1.9 min (16 k-points, 5 steps) to 4.9 min (12 k-points, 14 steps) on 16 vCPUs (AMD EPYC), summing to 19 min.", "r²SCAN single point, 9 runs: from 2.3 min (116 atoms, 36 k-points, cell with vacuum) to 5.8 min (116 atoms, 30 k-points, cell with vacuum) on 16 vCPUs, summing to 30 min.", "Together these used 17 vCPU-hours.", "These runs were for 6 cuts of its faces together."]}}